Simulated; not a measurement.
{"formula": "Al4GeO8", "space_group": "C2/m", "property": "point defect", "of": {"defect": "Mg on Al's site", "site": ["Al", "4i", 0.2396, 0, 0.6357]}, "method": {"name": "r²SCAN supercell at one k-point, searched from several starting structures in PBEsol, corrected for its size, and set against HSE06's band edges", "program": "VASP 6.6.1, with our DFT code for the band edges and the permittivity, and pydefect 0.10.1 for the correction", "known_error": "Twenty-four acceptors' levels were 0.26 eV from measured ones on average, and mostly too deep, and localised holes were up to 0.8 eV too deep; formation energies were 0.5 eV off for Schottky and Frenkel pairs, nearly all in halides, and a like calculation of neutral oxygen vacancies was 0.8 eV off."}, "notes": ["Charges from +1 to −1 were calculated, in a supercell of 104 atoms whose images lie 10.8 Å apart. There, at one mean-value k-point, away from Γ, VASP relaxed eleven defect structures with PBEsol, and then, with r²SCAN, the best at each charge that the defect held. A relaxation stops, often at its first step in the second functional, once it is predicted to gain under 4 meV more in the first or 8 meV in the second, and that gain is counted. One that runs out of steps may have up to 50 meV left. The size correction (after Kumagai and Oba) uses a static permittivity of 7.5 to 9.0 by axis. Of two sites it is on the one that is lowest at a charge of −1, by 0.17 eV in PBEsol. Its other charges were started only there, and on another site its levels may differ.", "The remaining notes are on the crystal's structure and ground state.", "The gap in r²SCAN is typically 20 to 30% too narrow, by our tests."], "caution": "Some of these results are doubtful; see the notes after them.", "values": {"host_band_gap_eV": 5.95, "stable_charges": [0, -1], "further_charges_may_be_stable": true, "transition_levels": [{"charges": "0/-1", "above_valence_band_eV": 1.7, "below_conduction_band_eV": 4.25, "kind": "hole localised at the defect"}], "formation_energy_with_fermi_level_at_valence_band_top_eV": {"0": 1.59, "-1": 3.29}, "formation_energy_with_fermi_level_in_mid_gap_eV": 0.32, "growth_for_these_energies": {"favours_the_defect": "most", "chemical_potentials_from_elements_at_0_K_eV": {"Mg": -5.14, "Al": -6.62}, "in_equilibrium_with": ["the phases into which the crystal would decompose, in its place", "O₂ gas at 1000 K and 1 bar", "solid Al₂O₃ from the Materials Project", "solid MgAl₂O₄ from the Materials Project"]}, "unpaired_electrons": {"0": 1, "-1": 0}, "capture_of_a_carrier": {"charge_before": 0, "captures": "electron", "zero_phonon_line_eV": 4.25, "relaxation_energy_eV": 1.34, "mean_phonon_energy_meV": 73, "huang_rhys_factor": 18.4, "classical_barrier_to_nonradiative_capture_eV": 1.57, "emission_peak_if_radiative_eV": 2.91, "emission_width_at_300_K_eV": 0.78}}, "structure": {"cell": {"a": 11.731, "b": 2.911, "c": 9.144, "beta": 124.61}, "sites": [["Al", "4i", 0.2396, 0, 0.6357], ["Al", "4i", 0.4622, 0, 0.2856], ["Ge", "2a", 0, 0, 0], ["O", "4i", 0.1072, 0, 0.69], ["O", "4i", 0.1651, 0, 0.2205], ["O", "4i", 0.3557, 0, 0.5403], ["O", "4i", 0.4386, 0, 0.0773]], "relaxed_in": "r²SCAN", "starting_structure": "a calculated one, made by putting other elements into a structure from the Materials Project or the Crystallography Open Database and relaxing it with the learned potential PET-OMat"}, "ground_state": {"method": "r²SCAN", "program": "our DFT code", "energy_above_hull_meV_per_atom": 16, "magnetic_order": "none"}, "notes_on_the_results": {"notes": ["Aligned by the mean electrostatic potential, HSE06's valence-band top lies 0.92 eV below r²SCAN's, and its conduction-band bottom 0.23 eV above r²SCAN's, whose gap is 4.79 eV with the supercell's settings. Unless it is said below, a deep level stays put while those edges move, so its depth changes by that edge's shift.", "At the level (0/−1) the hole is localised on a single O (one with 1 Al, 1 Ge and 1 Mg neighbours). Its energy is taken from the orbital that it empties, in the distorted cell with that orbital filled, since r²SCAN would spread it out, and moves with the valence-band top from r²SCAN to HSE06. It isn't known whether the defect can turn positive, since no starting structure put a second hole into the first one's distortion.", "At a charge of −1, it has 6 O at 1.96 to 2.11 Å, where Al had 6 O at 1.85 to 1.99 Å. At a charge of 0 the defect has the localised hole. 81% of its orbital is on one O. The O's bond to Ge, of 1.80 Å, lengthens by 0.12 Å, its bond to Al, of 1.81 Å, lengthens by 0.10 Å, and its bond to Mg, of 1.96 Å, lengthens by 0.09 Å.", "These energies put the crystal 16 meV per atom above its competing phases of other formulas, which is within the functional's error, so it is taken as level with them, which narrows the chemical potentials' range or fixes them.", "At a charge of 0 the defect can capture an electron from the conduction-band bottom, which frees 4.25 eV. The atoms then move, by 1.7 amu^½ Å in mass-weighted distance, and give 1.34 eV to phonons, so the emission peaks at 2.91 eV. Of that relaxation, 0.39 eV is the correction for the cell's size, mostly for the ions' polarisation beyond it. The motion and its forces are only those within the cell. By the forces that set off that motion, the phonons' mean energy is 73 meV, and so the Huang–Rhys factor is 18. That makes the band 0.74 eV wide at half its height in the cold, and 0.78 eV at 300 K. The two states' parabolas cross 1.6 eV up, which is the classical barrier to capture without light. Any error in HSE06's gap passes into these energies. Stiff modes rule the phonons' mean energy, so the Huang–Rhys factor is a lower bound. The electron is taken from its band's edge, though by this method it first traps itself in this crystal, by perhaps 0.29 eV, which would lower the zero-phonon line by as much. In our tests in GaN, this method's emission peaks were 0.15 to 0.9 eV too low.", "By this method a hole also traps itself in the perfect crystal, by 0.87 eV, so no more than the rest of its depth binds it to the defect.", "With the Fermi level at the valence-band top, the formation energy is 3.40 eV at a charge of +1. By these runs that charge is never stable, and in a larger cell the defect may not keep it.", "O₂ is taken as no richer than at 1000 K and 1 bar, and all else is at 0 K. With the Fermi level less than 2.65 eV below the conduction-band bottom its energy is below zero, so it would form until it had pushed the Fermi level back.", "Only the nearest neighbours are listed, so longer bonds may be left out. HSE06 often makes so wide a gap too narrow, by a few tenths of an eV or, in the widest, by over 2 eV, so levels may lie further from one edge or both than is given, and one just inside the true gap may be missed. The edges' error also passes into the formation energies of charged states, and of those with a shallow or localised carrier."]}, "run_times": {"this_property": ["Our DFT code, r²SCAN single point (13 atoms, 80 k-points): 5 s on 4 vCPUs (Intel Xeon).", "Our DFT code, HSE06 single point with band energies (13 atoms, 48 k-points, bands at 1 k-point): 23 s on 16 vCPUs (Intel Xeon).", "Our DFT code, r²SCAN single point with band energies (13 atoms, 144 k-points, bands at 4 k-points): 9 s on 4 vCPUs (Intel Xeon Platinum 8488C).", "Our DFT code, r²SCAN DFPT Γ-point phonons, permittivity and Born charges with their ground state (13 atoms, 80 k-points, further k-points of its own for the field's response): 13 s on 16 vCPUs (AMD EPYC).", "pydefect, finite-size charge corrections, 16 runs: 2 to 3 s each on 4 vCPUs (AMD EPYC), summing to 33 s.", "Its runs, timed or not, include those on the perfect crystal, and any on an element, but not those behind its hull of competing phases."]}}